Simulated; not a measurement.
{"formula": "TaRhGe", "space_group": "Pnma", "property": "vacancy", "of": {"defect": "Rh vacancy", "charge": 0}, "method": {"name": "r²SCAN supercell, relaxed in a fixed cell", "program": "dft", "known_error": "In 25 pure metals the vacancy's energy was 0.3 eV from the measured one on average and up to 1.1 eV off; no alloy or metallic compound was checked, and of magnetic compounds only two oxides, whose O vacancies were 0.3 and 0.9 eV too high."}, "notes": ["It is in a supercell of 48 atoms that repeats every 9.8 Å.", "In the compound the chemical potential of Rh is at most its element's, and wherever it is lower, the vacancy costs less by as much.", "The values leave out spin–orbit coupling.", "The remaining notes are on the crystal's structure and ground state.", "A real form can lie above another if it is made at high pressure or temperature. DFT can also misrank two forms, as r²SCAN puts rutile above anatase, and hcp Co above bcc."], "structure": {"cell": {"a": 6.432, "b": 3.827, "c": 7.426}, "sites": [["Ta", "4c", 0.0279, 0.25, 0.1777], ["Rh", "4c", 0.1436, 0.25, 0.5632], ["Ge", "4c", 0.26, 0.25, 0.8759]], "relaxed_in": "r²SCAN", "starting_structure": "a calculated one from the Materials Project"}, "values": {"formation_energy_with_its_atom_put_in_its_element_eV": 1.93, "the_same_with_no_atom_moved_eV": 2.5, "element_as": "fcc Rh (space group Fm-3m)", "change_of_net_moment_muB": 0.0}, "ground_state": {"method": "r²SCAN", "program": "dft", "energy_above_hull_meV_per_atom": 27, "magnetic_order": "none"}, "notes_on_the_results": {"notes": ["Relaxing moves the nearest atoms: 4 Ge by 0.10 to 0.25 Å inwards; 2 Rh by 0.02 Å outwards.", "A learned potential (PET-OMat) gave DFT its first guess, and found no other low minimum by pushing the atoms around this vacancy.", "The remaining notes are on the crystal's structure and ground state.", "The crystal lies 27 meV per atom above another structure of this formula, one built by analogy with a form of TaRhSn, in space group F-43m."]}, "run_times": {"this_property": ["The learned potential PET-OMat, relaxations of a supercell with a vacancy (47 atoms, 1 defect position): 32 s on 16 vCPUs (AMD EPYC).", "r²SCAN relaxation in a fixed cell, 2 runs (3×3×3 k-mesh, 5 steps): 54 s (47 atoms) and 71 s (48 atoms) on 16 vCPUs (Intel Xeon).", "r²SCAN single point, 5 runs: from 11 s (12 atoms, 864 k-points) to 1.8 min (47 atoms, 6×6×6 k-mesh) on 16 vCPUs, summing to 5.3 min.", "r²SCAN single point (12 atoms, 108 k-points): 12 s on 4 vCPUs (Intel Xeon).", "Together these used 2.1 vCPU-hours.", "Its runs, timed or not, include those on the perfect crystal, but not any shared ones behind its element's energy."]}}